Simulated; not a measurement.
{"formula": "Rb5EuMo4O16", "space_group": "P2/m", "property": "Mössbauer parameters", "of": {"nucleus": "151Eu"}, "method": {"name": "r²SCAN", "program": "dft", "known_error": "In our tests its isomer shifts missed 26 measured ones by 1.3 mm/s on average, of a range of 14."}, "notes": ["The parameters are for atoms at rest. Velocities are for the γ ray of 21.54 keV. The coupling is eQVzz, for the ground level's tabulated quadrupole moment Q of +903 mb (Stone, IAEA, INDC(NDS)-0833, 2021).", "The isomer shift is against EuF₃, from the density at the nucleus by a straight line that is fitted to the measured shifts of 26 sites. It spreads the shifts of Eu(II) about half as widely again as they are measured. For Eu(III) it has held only in oxides and a fluoride. Beside Cl and Br, r²SCAN left that ion partly divalent, and its shift 4 mm/s too low. We haven't compared this nucleus's calculated couplings with measured ones.", "Spin–orbit coupling is left out, which can move the gradients at and beside Eu. In our tests it moved some heavy elements' by next to nothing, and Bi's in Bi₂Se₃ by over half.", "The gradients are those of the magnetic state, whose order, uneven filling of the orbitals or slight distortion can give a site a gradient or an asymmetry that the structure's symmetry forbids.", "The line was fitted to shifts from −13.6 to +0.8 mm/s, so one outside that range may be further off.", "The remaining notes are on the crystal's structure and ground state.", "r²SCAN puts Eu's filled 4f levels too high, which narrows the gap of a compound of divalent Eu or closes it, and its volume can be 5% too small. It also binds trivalent Eu too weakly, by about 0.6 eV for each Eu atom beyond its usual error, in our test against measurement.", "Beside the open 4f shell of trivalent Ce, Eu or Yb, the gap in r²SCAN usually opens at the 4f levels, and was 4 to 8 times too narrow in our tests on five oxides.", "r²SCAN can choose the wrong magnetic order, or give one to a crystal that really has none."], "caution": "The crystal's structure or ground state is in some doubt; see the notes after the results.", "values": {"sites": {"Eu": {"isomer_shift_mm_per_s": 1.2, "quadrupole_coupling_mm_per_s": null}}}, "structure": {"cell": {"a": 8.059, "b": 6.142, "c": 9.877, "beta": 107.04}, "sites": [["Rb", "1a", 0, 0, 0], ["Rb", "2m", 0.4136, 0, 0.8085], ["Rb", "2n", 0.1441, 0.5, 0.7068], ["Eu", "1h", 0.5, 0.5, 0.5], ["Mo", "2m", 0.1996, 0, 0.4054], ["Mo", "2n", 0.2907, 0.5, 0.1019], ["O", "2m", 0.0279, 0, 0.6588], ["O", "2m", 0.2791, 0, 0.261], ["O", "2n", 0.1025, 0.5, 0.1555], ["O", "2n", 0.4769, 0.5, 0.2614], ["O", "4o", 0.2845, 0.2417, 0.5055], ["O", "4o", 0.295, 0.2711, -0.0034]], "relaxed_in": "r²SCAN", "starting_structure": "a guess, made by putting other elements into another crystal's structure, and relaxing or resizing it with learned potentials"}, "ground_state": {"method": "r²SCAN", "program": "dft", "energy_above_hull_meV_per_atom": 0, "magnetic_order": "ferromagnetic", "kind_of_order_is_decided_in_this_method": false}, "notes_on_the_results": {"notes": ["At Eu the calculation gives a quadrupole coupling eQVzz of −21.04 mm/s, from Vzz = −16.7 at 47° to its shortest bond (to O) and η = 0.50, with Vzz in 10²¹ V/m².", "No quadrupole coupling is given as a value, since the f shell isn't half full, and this calculation can't be relied on for which of its orbitals are filled.", "No hyperfine field is given, since in our tests at Eu and Gd its contact part was 3 to 8 times the whole measured field.", "The remaining notes are on the crystal's structure and ground state.", "Its Eu has a moment of about 6 μB, which marks it as trivalent, or nearly so. The real trivalent ion has no moment in its ground state, since its orbital moment, which is left out here, cancels its spin. r²SCAN also puts its one empty majority-spin 4f level at or just above the Fermi level, which closes any real gap or makes it far too narrow.", "The magnetic order is undecided, since the lowest states are too close to rank with confidence."]}, "run_times": {"this_property": ["r²SCAN single point with electric field gradients (26 atoms, 96 k-points, spin-polarised): 53 s on 16 vCPUs (AMD EPYC)."]}}